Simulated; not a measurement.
{"formula": "Pd5As", "space_group": "C2/m", "property": "surface energy and work function", "of": {"face": "(1 1 -1)", "terminations": ["2 Pd, with Pd at 0.43 Å beneath it as cut", "Pd, with Pd at 0.62 Å and Pd at 0.90 Å beneath it as cut"]}, "method": {"name": "r²SCAN on a slab", "program": "dft", "known_error": "In our r²SCAN tests, work functions were 0.2 eV too low on average and up to 0.7 (37 faces of 16 crystals), and five elements' mean surface energies within 21% of measurement; compounds' are untested."}, "notes": ["The surface stress is rough: in our test on one face of a metal, it went from 0.8 to 1.9 N/m with the mesh and the thickness.", "The cut breaks 43.8 Pd–Pd (2.74 to 2.97 Å) and 6.9 Pd–As (2.46 to 2.63 Å) bonds per nm², for the two new faces together.", "The slab's two sides differ, so its energy and stress are their means, and any pair of numbers is in the order of the terminations.", "The slab is bare and stoichiometric. A learned potential (PET-OMat) chose its cut and starting positions, from which r²SCAN relaxed it, with its middle held. A reconstruction may have been missed, and no other thickness was tried.", "The remaining notes are on the crystal's structure and ground state.", "A measured crystal that otherwise matches it is reported with a distortion to a lower symmetry, which the calculated one lacks."], "values": {"mean_surface_energy_J_per_m2": 1.5, "work_function_eV": [4.72, 4.6], "mean_tensile_surface_stress_averaged_over_directions_N_per_m": 1.6, "outer_atoms_move_out_from_slab_middle_A": [{"Pd": {"least": -0.29, "greatest": -0.14}}, {"Pd": -0.16}]}, "structure": {"cell": {"a": 5.556, "b": 7.755, "c": 8.515, "beta": 98.83}, "sites": [["Pd", "4g", 0, 0.1832, 0], ["Pd", "4i", 0.2568, 0, 0.5065], ["Pd", "4i", 0.3572, 0, 0.8522], ["Pd", "8j", 0.0372, 0.239, 0.6743], ["As", "4i", 0.2274, 0, 0.2137]], "relaxed_in": "r²SCAN", "starting_structure": "a calculated one from the Materials Project", "slab": {"atoms": 36, "thickness_A": 12.5, "surface_cell": {"a": 4.77, "b": 9.38, "gamma": 104.2}}}, "ground_state": {"method": "r²SCAN", "program": "dft", "energy_above_hull_meV_per_atom": 0, "magnetic_order": "none"}, "notes_on_the_results": {"notes": ["Another cut of this face gives 1.42 J/m²."]}, "run_times": {"this_property": ["The learned potential PET-OMat, first guess at the structure, which DFT may not use (12 atoms): 10 s on 4 vCPUs (AMD EPYC).", "The learned potential PET-OMat, screening and relaxations of candidate slabs, 3 runs (at most 112 atoms): from 39 s (1 face) to 4.0 min (15 faces) on 16 vCPUs (AMD EPYC), summing to 6.2 min.", "r²SCAN relaxation in a fixed cell, 5 runs (cell with vacuum): from 39 s (24 atoms, 64 k-points, 4 steps) to 86 s (36 atoms, 32 k-points, 4 steps) on 16 vCPUs (AMD EPYC), summing to 5.7 min.", "r²SCAN single point, 9 runs: from 30 s (12 atoms, 1,152 k-points) to 1.8 min (36 atoms, 72 k-points, cell with vacuum) on 16 vCPUs (AMD EPYC), summing to 9.8 min.", "Together these used 5.8 vCPU-hours.", "These runs were for 5 cuts of its faces together."]}}